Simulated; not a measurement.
{"film": "amorphous In–Ga–Zn oxide (In:Ga:Zn = 5:1:6)", "defect": "one added H", "method": "Plane-wave PAW DFT in VASP 6.6.1, with the potentials In_d, Ga_d_GW, Zn, O and H, at 450 eV, in a periodic amorphous cell of about 72 metal atoms, made self-consistent at the one k-point (¼, ¼, ¼). Each run begins with a rough one in PBEsol, which in a charged cell gives a BRMIX warning, as it starts from neutral atoms. Every run is a single point at a structure that r²SCAN relaxed in our DFT code, in a cell that a learned potential had quenched. A defect's structure is a minimum from a search about one site. It needn't be the lowest there, nor its charge the stable one. The cell has one defect for about 100 O, and a uniform background cancels any charge. Its O are matched to the perfect film's by the least movement, which also names any vacant site, and a distance from the defect is from the nearest of that site and its H. r²SCAN and LAK are meta-GGAs, and HSE06 is a screened hybrid. A quadrupole coupling, as NMR sees it, is C_Q = eQV_zz/h, where V_zz is the largest principal value in size of the electric field gradient at the nucleus, with the atoms at rest and no spin. η is that tensor's asymmetry, from 0 to 1, and near 1 the sign of C_Q means little. Q is 2.85783 for ²H, −25.58 for ¹⁷O, 772 for ¹¹⁵In, 107 for ⁷¹Ga and 122 for ⁶⁷Zn, in mb (Pyykkö, Mol. Phys. 116, 1328, 2018), the last good to 8%. The cores are frozen, so their polarisation is left out. The atoms described are any H, any hydroxyl's O, the nearest metal to any H on metal and, where electrons are trapped, the nearby metal or pair of metals whose spheres gain most s electrons in r²SCAN. Beside an H, those must also match the metals that hold the electrons in our DFT code. If that leaves no O or no metal, the most changed one is added, which is that within 4 Å whose 1s level the defect moves most, up or down. In, Ga and Zn count as bonded to O within 2.65, 2.35 and 2.5 Å, and to H within 2.45, 2.2 and 2.25, and H to O within 1.3.", "film's_making": "The film is modelled by 7 cubic, periodic and stoichiometric cells of 162 atoms, with no surface and no hydrogen of their own. A learned potential cooled each from a melt, at 10 K/ps from 1,900 to 700 K, at no pressure. 1 more of this film's cells was dropped for beginning to crystallise. r²SCAN relaxed the cells to zero pressure, though a cube keeps a shear stress of about 1 GPa, and aged them: it put a vacancy (neutral, and +2) or a proton at each O, or a hydride beside each metal atom, relaxed, undid that and relaxed again, and kept any form that was over 0.04 eV lower with no O–O or metal–metal bond. A wider search can still find lower ones. A sputtered or ALD film isn't made so, and its structure may differ.", "known_errors": "Against PySCF's r²SCAN with all electrons in 11 small molecules, the gradients at In, Ga and Zn were on average 10 to 12% too small with the usual potentials, and 2 to 4% with semicore ones, which free the next s and p shells. With either they were about 4% too small at O, and 3% too large at H. In four cells of amorphous InGaZnO₄, semicore potentials raised In's by 10%, Ga's by 9% and Zn's by 4%. No value here is corrected for that. In five defects' cells with the usual potentials, a cutoff of 600 eV or four k-points moved an element's in r²SCAN by under 1% on average. No larger cell was tried, and no second code has repeated a film.", "lab_check": "Against seven measured couplings of Zn, Ga and O in crystalline oxides and hydroxides, r²SCAN's median miss was 20%, which misses our bar of 15%, LAK's 20% and HSE06's 18%. r²SCAN's were 20 to 26% too small at three Ga, 43% at the one Zn, and up to 17% too large at three O. With semicore potentials, which we tried afterwards, its median miss was 18%. We found none at In or H, or in a film.", "series": "Quadrupole couplings: added H atoms in amorphous In–Ga–Zn oxide (In:Ga:Zn = 5:1:6)", "cell": {"name": "cell 7, site 100", "atoms_with_no_defect": "In30 Ga6 Zn36 O90", "side_Å": 12.73, "film's_density_g/cm³": 6.14}, "charge": "−1", "hydrogen_is": "a hydroxyl", "atoms_within_4_Å_of_the_defect_or_described_below,_by_their_numbers_in_this_cell,_xyz_in_Å": "H 162: 0.00 0.00 0.00; O 109: -0.87 0.40 -0.21; O 147: 1.21 -1.41 0.18; Zn 65: -1.17 -0.71 -1.87; Zn 39: -0.86 2.24 -1.09; In 7: -1.62 0.31 2.09; In 14: 2.16 -1.00 -1.62; O 126: 0.92 2.74 -0.26; In 11: 1.62 -0.85 2.25; O 146: -1.58 -2.44 -0.85; Zn 70: 0.24 -3.03 -0.25; O 161: 0.47 -0.85 -2.90; O 158: -0.22 -1.73 2.76; O 100: 2.44 1.17 -2.01; O 105: 2.90 0.70 1.63; In 0: 2.86 1.98 0.06; O 74: -0.80 1.71 -3.02; O 131: -3.33 -0.50 1.17; Zn 37: -3.71 0.49 -0.54; O 118: -3.04 -0.20 -2.29; O 148: -2.84 2.41 -0.81; Zn 58: -2.95 -2.35 0.55; Zn 47: -0.03 1.63 3.52", "about_this_form": ["In r²SCAN this form's highest filled level lies over the conduction edge or within 0.3 eV of it, so in a larger cell the band may take its electrons.", "Its H is bonded as at charge +1, and metals nearby trap the two further electrons. Except in Ga-rich films with no In, such forms nearly always lie over their site's form at +1 in HSE06, even with the Fermi level at the conduction edge.", "The film doesn't go back once this defect is undone, so its changes include a lasting rearrangement."], "nuclei": [{"nucleus": "²H of atom 162", "is": "a hydroxyl's H", "neighbours_(and_how_many_O_each_metal_has)": "nearest O at 0.981 and 1.87 Å; its O has Zn at 2.02 Å (4 O), Zn at 2.04 Å (5 O), In at 2.42 Å (5 O)", "C_Q_MHz": {"r²SCAN": 0.247, "LAK": 0.246, "HSE06": 0.249}, "η": {"r²SCAN": 0.07, "LAK": 0.07, "HSE06": 0.07}}, {"nucleus": "¹⁷O of atom 109", "is": "a hydroxyl's O", "neighbours_(and_how_many_O_each_metal_has)": "Zn at 2.02 Å (4 O), Zn at 2.04 Å (5 O), In at 2.42 Å (5 O); H at 0.981 Å", "from_the_defect_Å": 0.98, "in_the_perfect_film": "Zn at 1.94 Å (4 O), In at 2.03 Å (5 O), In at 2.22 Å (6 O)", "moved_from_there_Å": 2.15, "in_the_perfect_film_in_r²SCAN": {"C_Q_MHz": 2.52, "η": 0.96}, "C_Q_MHz": {"r²SCAN": -5.51, "LAK": -5.85, "HSE06": -5.6}, "η": {"r²SCAN": 0.4, "LAK": 0.33, "HSE06": 0.38}}, {"nucleus": "¹¹⁵In of atom 7", "is": "a metal with a share of the trapped electrons", "neighbours": "O at 2.10, 2.42, 2.48, 2.49 and 2.56 Å; nearest metal Zn at 2.52 Å", "from_the_defect_Å": 2.66, "in_the_perfect_film": "O at 2.03, 2.07, 2.15, 2.28 and 2.48 Å; nearest metal Zn at 2.97 Å", "moved_from_there_Å": 0.8, "s_electrons_gained_in_r²SCAN": 0.21, "in_the_perfect_film_in_r²SCAN": {"C_Q_MHz": 303, "η": 0.53}, "C_Q_MHz": {"r²SCAN": -528, "LAK": -539, "HSE06": -555}, "η": {"r²SCAN": 0.21, "LAK": 0.2, "HSE06": 0.21}}, {"nucleus": "⁶⁷Zn of atom 47", "is": "a metal with a share of the trapped electrons", "neighbours": "O at 1.87, 2.04 and 2.10 Å; nearest metal In at 2.52 Å", "from_the_defect_Å": 3.88, "in_the_perfect_film": "O at 1.88, 1.94, 2.02 and 2.03 Å; nearest metal In at 2.97 Å", "moved_from_there_Å": 0.04, "s_electrons_gained_in_r²SCAN": 0.06, "in_the_perfect_film_in_r²SCAN": {"C_Q_MHz": 13.9, "η": 0.98}, "C_Q_MHz": {"r²SCAN": -22.8, "LAK": -23.2, "HSE06": -23.5}, "η": {"r²SCAN": 0.77, "LAK": 0.73, "HSE06": 0.71}}], "other_atoms_within_4_Å": {"columns": "the atom (and its neighbours), its distance from the defect in Å, C_Q in MHz in the perfect film in r²SCAN, the same here in r²SCAN, LAK and HSE06, and η here in r²SCAN", "rows": ["O 147 (In2Zn) 1.87 4.12 4.05 3.79 4.25 0.67", "Zn 65 (4 O) 2.31 -23.1 -17.7 -18.1 -18.3 0.15", "Zn 39 (5 O, was 4 O) 2.64 -21.9 10.6 10.8 10.7 0.64", "In 14 (5 O) 2.88 -143 -119 -120 -129 0.57", "O 126 (In3Zn) 2.90 3.52 3.41 3.18 3.61 0.30", "In 11 (5 O, was 6 O) 2.90 -121 -162 -161 -171 0.45", "O 146 (InZn3) 3.03 -1.22 -2.42 -2.29 -2.54 0.34", "Zn 70 (4 O) 3.05 18.6 19.8 20.0 20.0 0.49", "O 161 (In2Zn2) 3.06 4.71 4.39 4.17 4.54 0.24", "O 158 (In2GaZn) 3.26 -1.91 -3.07 -2.85 -3.28 0.27", "O 100 (In3Zn) 3.37 3.11 3.17 3.00 3.35 0.70", "O 105 (In2Zn) 3.39 5.31 5.64 5.26 5.87 0.37", "In 0 (5 O) 3.48 180 194 194 205 0.35", "O 74 (InZn3) 3.56 -1.92 -1.90 -1.80 -2.03 0.57", "O 131 (InZn3) 3.56 -2.30 -1.52 -1.43 -1.60 0.87", "Zn 37 (5 O, was 4 O) 3.78 23.1 18.4 18.9 18.8 0.91", "O 118 (Zn4) 3.81 -2.07 -1.93 -1.91 -1.96 0.86", "O 148 (InZn3) 3.81 -1.95 -2.77 -2.64 -2.91 0.74", "Zn 58 (4 O) 3.81 13.2 16.6 16.9 16.7 0.69"]}, "run_times": ["r²SCAN ground state, with core levels and field gradients, in VASP, 2 runs (162 to 163 atoms): 623 to 637 s each on 16 vCPUs (Intel Xeon).", "LAK ground state, with core levels and field gradients, in VASP (163 atoms): 799 s on 16 vCPUs (AMD EPYC).", "HSE06 ground state, with core levels and field gradients, in VASP (163 atoms): 2,880 s on 16 vCPUs (AMD EPYC)."]}